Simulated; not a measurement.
{"formula": "Ge4Se3S", "space_group": "P-1", "property": "point defect", "of": {"defect": "Ta on Ge's site", "site": ["Ge", "2i", 0.2415, 0.6162, 0.6207]}, "method": {"name": "DD-RSH-CAM supercell at one k-point, with the atoms relaxed from where r²SCAN+rVV10 left them after a search in PBEsol, and corrected for its size, with r²SCAN+rVV10's changes of energy in a larger supercell of 144 atoms", "program": "VASP 6.6.1, with our DFT code for the band gap and the permittivities, and pydefect 0.10.1 for the correction", "known_error": "Only four levels of V to Ni in semiconductors were checked, which were 0.5 eV from measured ones on average and up to 1.2; those tests had no larger supercell, no relaxation in the hybrid and no 4d or 5d guest. This method failed a later check on impurities of many sorts, though it would have passed without the cases in Ge. It missed 6 of 24 measured levels, and we allowed at most a fifth. With each missed one put at a band edge, it was off by 19% of the gap on average, and a guess of mid-gap by 28%. That leaves out 82 more, which it hadn't settled or hadn't been run for. Of the 17 in hosts other than Ge it missed 3, and was off by 14%, against that guess's 25%."}, "notes": ["Each charge's spin was chosen at a k-point that splits degenerate levels, and in PBEsol unless another came close there, so a higher one may be the true one. Only the nearest neighbours are listed, so longer bonds may be left out. An element's sites are numbered in the order in which the structure lists them.", "Spin–orbit coupling is left out, though it is strong in the 5d shell of Ta, so any level or spin that involves that shell is less sure.", "The remaining notes are on the crystal's structure and ground state.", "The gap in r²SCAN+rVV10 is typically 20 to 30% too narrow, by our tests."], "caution": "Some of these results are doubtful; see the notes after them.", "values": {"host_band_gap_eV": 1.45, "stable_charges": [2, 1, 0, -1, -2], "transition_levels": [{"charges": "+2/+1", "above_valence_band_eV": 0.35, "below_conduction_band_eV": 1.1}, {"charges": "+1/0", "above_valence_band_eV": 0.69, "below_conduction_band_eV": 0.76}, {"charges": "0/-1", "above_valence_band_eV": 1.11, "below_conduction_band_eV": 0.34}, {"charges": "-1/-2", "above_valence_band_eV": 1.38, "below_conduction_band_eV": 0.07}], "capture_of_a_carrier": {"charge_before": 1, "captures": "electron", "zero_phonon_line_eV": 0.76, "relaxation_energy_eV": 0.58, "mean_phonon_energy_meV": 8, "huang_rhys_factor": 76.0, "classical_barrier_to_nonradiative_capture_eV": 0.01, "emission_peak_if_radiative_eV": null, "emission_width_at_300_K_eV": null}}, "structure": {"cell": {"a": 5.877, "b": 5.877, "c": 11.481, "alpha": 101.78, "beta": 102.24, "gamma": 100.62}, "sites": [["Ge", "2i", 0.1279, 0.2457, 0.1247], ["Ge", "2i", 0.2415, 0.6162, 0.6207], ["Ge", "2i", 0.244, 0.8698, 0.3799], ["Ge", "2i", 0.3624, 0.255, 0.8678], ["Se", "2i", 0.2074, 0.6968, 0.1511], ["Se", "2i", 0.2975, 0.8065, 0.8499], ["Se", "2i", 0.3034, 0.2988, 0.3547], ["S", "2i", 0.1889, 0.2113, 0.6501]], "relaxed_in": "r²SCAN+rVV10", "starting_structure": "an ordered model of a disordered alloy, made by putting other elements into a structure from the Materials Project or the Crystallography Open Database and relaxing it with the learned potential PET-OMat"}, "ground_state": {"method": "r²SCAN+rVV10", "program": "our DFT code", "energy_above_hull_meV_per_atom": 31, "magnetic_order": "none"}, "notes_on_the_results": {"notes": ["Charges from +3 to −3 were calculated, in a supercell of 64 atoms whose images lie 11.8 Å apart. There, at one mean-value k-point, away from Γ, VASP relaxed 104 defect structures with PBEsol, and then, with r²SCAN+rVV10, the best at each charge that the defect held. A relaxation stops, often at its first step in the second functional, once it is predicted to gain under 4 meV more in the first or 8 meV in the second, and that gain is counted. One that runs out of steps may have up to 50 meV left. The size correction (after Kumagai and Oba) uses a static permittivity of 17 to 22 by axis. Each of three sites of Ge had its own search through the charges. The numbers here are for the site Ge2, on which the defect costs least in r²SCAN+rVV10, to within 0.05 eV, at a charge of 0. Of the four sites that Ge has, only three were calculated.", "VASP then relaxed the perfect cell and seven of the defect's structures in DD-RSH-CAM, on the same lattice but without dispersion forces. The perfect cell's atoms moved by up to 0.03 Å, which gained 0.08 eV, and the defect's structures were given the same moves beforehand. The valence-band top is the perfect cell's highest level, moved by r²SCAN's step from its k-point to the true top. The gap of 1.45 eV is DD-RSH-CAM's by our DFT code on r²SCAN's structure, plus the 0.04 eV by which relaxing widened it at the cell's k-point. DD-RSH-CAM's share of exact exchange falls from 100% at short range to 8% at long range, which is the inverse of the crystal's electronic permittivity, and is half way between at 0.4 Å.", "With r²SCAN+rVV10, VASP also relaxed the states that are stable or nearly so in a larger supercell, of 144 atoms whose images lie 15.6 Å apart, and corrected them likewise. That changed their energies by −0.13 eV at +3, −0.06 eV at +2, −0.06 eV at +1, −0.08 eV at 0, −0.08 eV at −1 and −0.14 eV at −2. DD-RSH-CAM wasn't run in that cell, and its energies at those charges are given the same changes.", "As the Fermi level rises through the gap, the defect's charge goes from +2 to +1, then 0, then −1, then −2. (+2/+1) lies 0.35 eV above the valence-band top and 1.10 eV below the conduction-band bottom. (+1/0) lies 0.69 eV above the valence-band top and 0.76 eV below the conduction-band bottom. (0/−1) lies 1.11 eV above the valence-band top and 0.34 eV below the conduction-band bottom. (−1/−2) lies 1.38 eV above the valence-band top and 0.07 eV below the conduction-band bottom.", "Counting from the valence-band top, the study from r²SCAN+rVV10's energies, in HSE06's gap of 1.5 eV, has (+3/+2) at 0.01 eV; (+2/+1) at 0.37 eV; (+1/0) at 0.65 eV; (0/−1) at 0.97 eV; (−1/−2) at 1.24 eV. That puts (+3/+2) 1.45 eV, (+2/+1) 1.08 eV, (+1/0) 0.80 eV, (0/−1) 0.48 eV and (−1/−2) 0.21 eV below HSE06's conduction-band bottom.", "At a charge of +2, with one unpaired electron and 77% of the atoms' spin on one Ta, it has 1 S at 2.36 Å, 4 Se at 2.64 to 2.84 Å and 1 Ge at 2.84 Å, where Ge had 1 S at 2.43 Å and 2 Se at 2.55 Å, and lies 0.5 Å off the site. At a charge of +1, with two unpaired electrons and 78% of the atoms' spin on one Ta, it has 1 S at 2.48 Å, 4 Se at 2.67 to 2.98 Å and 2 Ge at 2.82 to 2.96 Å, where Ge had 1 S at 2.43 Å and 2 Se at 2.55 Å, and lies 0.6 Å off the site. At a charge of 0, with three unpaired electrons and 74% of the atoms' spin on one Ta, it has 1 S at 2.50 Å, 3 Se at 2.61 to 2.71 Å and 2 Ge at 2.79 to 2.82 Å, where Ge had 1 S at 2.43 Å and 2 Se at 2.55 Å, and lies 0.8 Å off the site. At a charge of −1, with two unpaired electrons and 76% of the atoms' spin on one Ta, it has 1 S at 2.49 Å, 3 Se at 2.60 to 2.70 Å and 2 Ge at 2.65 Å, where Ge had 1 S at 2.43 Å and 2 Se at 2.55 Å, and lies 0.8 Å off the site. At a charge of −2, with one unpaired electron and 74% of the atoms' spin on one Ta, it has 1 S at 2.48 Å, 2 Ge at 2.55 to 2.57 Å and 3 Se at 2.58 to 2.70 Å, where Ge had 1 S at 2.43 Å and 2 Se at 2.55 Å, and lies 0.8 Å off the site.", "The defect's own relaxation in DD-RSH-CAM gained 0.05 eV at +3, 0.03 eV at +2, 0.03 eV at +1, 0.03 eV at 0, 0.03 eV at −1, 0.03 eV at −2 and 0.05 eV at −3.", "At a charge of +1 the defect can capture an electron from the conduction-band bottom, which frees 0.76 eV. The atoms then move, by 10.3 amu^½ Å in mass-weighted distance, and give 0.58 eV to phonons, so the emission peaks at 0.18 eV. Of that relaxation, 0.04 eV is the correction for the cell's size, mostly for the ions' polarisation beyond it. The motion and its forces are only those within the cell. By the forces that set off that motion, the phonons' mean energy is 8 meV, and so the Huang–Rhys factor is 76. That makes the band 0.16 eV wide at half its height in the cold, and 0.41 eV at 300 K. The two states' parabolas cross 0.01 eV up, which is the classical barrier to capture without light. Any error in DD-RSH-CAM's gap passes into these energies. Stiff modes rule the phonons' mean energy, so the Huang–Rhys factor is a lower bound. This isn't the light of a transition within Ta's own d or f shells, which wasn't calculated. By these energies so much of what the capture frees goes to phonons that it would hardly give light, so its peak and width are only for information. This hybrid's light wasn't checked against measurement.", "Where Ta has a partly filled d or f shell, its levels are less sure, since its starting structures and spins come from semilocal functionals, and a hybrid too can misplace such a shell. That near the conduction-band bottom, and at so high a charge, (−1/−2) may not lie in the gap at all, given the error of the correction for the cell's size.", "The levels on the other sites are only for information, and are from r²SCAN+rVV10's energies in the first supercell, counted from HSE06's valence-band top. On Ge3 it costs 0.14 eV more in mid-gap, and has (+3/+2) at 0.13 eV; (+2/+1) at 0.21 eV; (+1/0) at 0.56 eV; (0/−1) at 0.88 eV; (−1/−2) at 1.21 eV. On Ge1 it costs 0.36 eV more in mid-gap, and has (+2/+1) at 0.37 eV; (+1/0) at 0.60 eV; (0/−1) at 1.00 eV; (−1/−2) at 1.33 eV.", "In r²SCAN another spin lay about as low at a charge of 0 and −1. The hybrid may not have been run with that spin, so such a charge may be more stable than it seems here.", "The functionals r²SCAN+rVV10, HSE06 and DD-RSH-CAM agree that this defect can turn positive (a donor level) or negative (an acceptor level), but not on its charges: in r²SCAN+rVV10 and HSE06 it is stable at a charge of +3, +2, +1, 0, −1 and −2; in DD-RSH-CAM at +2, +1, 0, −1 and −2. A level counts here however deep it is, and needn't dope the crystal. Of the levels that can be compared, (0/−1) differs most: r²SCAN+rVV10, HSE06 and DD-RSH-CAM put it 67%, 75% and 77% of the way up their gaps, and differ by 10% of the gap. These results aren't independent: each hybrid starts from r²SCAN+rVV10's structures and spins and tries no other charge, and r²SCAN+rVV10 takes HSE06's band edges."]}, "run_times": {"this_property": ["Our DFT code, r²SCAN DFPT permittivity and Born charges with their ground state (16 atoms, 84 k-points, 216-point k-mesh for the density and further k-points of its own for the field's response): 14 s on one H100 GPU.", "Our DFT code, RPA@r²SCAN dielectric matrix at one q-point with its ground state (16 atoms, 2 k-points, 1,537 empty bands, 150 eV screening cutoff): 32 s on 16 vCPUs (AMD EPYC).", "Our DFT code, DD-RSH-CAM single point (16 atoms, 60 k-points): 3.9 min on 32 vCPUs (AMD EPYC).", "Our DFT code, DD-RSH-CAM's screened stand-in single point with band energies (16 atoms, 60 k-points, bands at 9 k-points): 11 min on 32 vCPUs (Intel Xeon).", "Our DFT code, r²SCAN single point (16 atoms, 32 k-points): 13 s on 4 vCPUs (AMD EPYC).", "Our DFT code, r²SCAN single point (16 atoms, 140 k-points): 18 s on 16 vCPUs (AMD EPYC).", "Our DFT code, r²SCAN single point with band energies, 3 runs (16 atoms): from 8 s (60 k-points, bands at 4 k-points) to 20 s (32 k-points, bands at 133 k-points) on 16 vCPUs (AMD EPYC), summing to 41 s.", "Our DFT code, r²SCAN single point with band energies (16 atoms, 32 k-points, bands at 15 k-points): 17 s on 4 vCPUs (AMD EPYC).", "Our DFT code, HSE06 single point with band energies (16 atoms, 60 k-points, bands at 9 k-points): 6.8 min on 32 vCPUs (AMD EPYC).", "Our DFT code, r²SCAN DFPT Γ-point phonons, permittivity and Born charges with their ground state (16 atoms, 84 k-points, 216-point k-mesh for the density and further k-points of its own for the field's response): 7.6 min on 16 vCPUs (AMD EPYC).", "pydefect, finite-size charge corrections, 127 runs: 1 to 5 s each on 4 vCPUs (AMD EPYC), summing to 5.3 min.", "Its runs, timed or not, include those on the perfect crystal, and the semilocal search for the defect's structures."]}}